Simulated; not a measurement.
{"formula": "Sc2GeAt2", "space_group": "R-3m", "property": "band gap", "method": {"name": "HSE06, without phonons or spin–orbit coupling, but for the values that name the coupling", "program": "dft", "known_error": "In our tests on 27 semiconductors to which it gave under 1 eV, HSE06 missed the measured gap by 0.2 eV on average."}, "notes": ["The change that spin–orbit coupling makes to the gap is from HSE06 made self-consistent with it.", "In our tests on 16 gaps under 4 eV, HSE06 with the coupling was 0.2 eV narrower than measured on average, and it can be 1 eV narrower in an ionic crystal.", "Coordinates of k are in the reciprocal axes of the conventional cell.", "The remaining notes are on the crystal's structure and ground state.", "Nearly all the compounds of At from which the hull is built are copies of like elements' compounds, so a missing competing phase is likelier than usual.", "Spin–orbit coupling, left out unless a result names it, is strong in At. In our r²SCAN tests it raised four astatides' formation energies by 0.2 eV per At atom, lowered KAtF₄'s by as much, and narrowed the astatides' gaps by up to 0.9 eV."], "caution": "Some of these results are doubtful; see the notes after them.", "values": {"band_gap_eV": 0.39, "gap_type": "indirect", "valence_top_at": "Γ", "conduction_bottom_at": "zone-boundary point k = (0.5, 0, 0.5)", "least_direct_gap_eV": 1.26, "least_direct_gap_at": "zone-boundary point k = (0.5, 0, 0.5)", "band_gap_with_spin_orbit_eV": 0.0}, "structure": {"cell": {"a": 4.053, "c": 31.29}, "sites": [["Sc", "6c", 0, 0, 0.3789], ["Ge", "3a", 0, 0, 0], ["At", "6c", 0, 0, 0.2238]], "relaxed_in": "r²SCAN+rVV10", "starting_structure": "a guess, made by putting other elements into another crystal's structure, with its cell estimated from like compounds, by learned potentials and a fit to DFT's volumes"}, "ground_state": {"method": "r²SCAN+rVV10", "program": "dft", "energy_above_hull_meV_per_atom": 0, "band_gap_eV": 0.14, "band_gap_with_spin_orbit_eV": 0.0, "magnetic_order": "none"}, "notes_on_the_results": {"notes": ["With the coupling, any gap is under 0.05 eV.", "The remaining notes are on the crystal's structure and ground state.", "Spin–orbit coupling takes the ground state's density of states at the Fermi level from 0.00 to 0.15 per eV per atom."]}, "run_times": {"this_property": ["HSE06 single point with band energies (5 atoms, 98 k-points, bands at 2 k-points): 37 s on 16 vCPUs (Intel Xeon).", "HSE06+SOC single point with band energies (5 atoms, 98 k-points, bands at 1 k-point): 3.8 min on 16 vCPUs (Intel Xeon).", "Together these used 71 vCPU-minutes."]}}